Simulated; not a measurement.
{"formula": "C20H10Br2N2", "space_group": "C2/c", "property": "relaxed structure and formation energy", "method": {"name": "r²SCAN+rVV10", "program": "dft", "known_error": "On molecular and organic crystals with hydrogen in our tests, none with a Hubbard U, it put 14 formation energies 0.1 eV per atom below their measured enthalpies, and made volumes 5% too small, on average. Its competing phases and elements may have used any of our builds. Put on one zero, their energies agreed within 0.13 meV per atom in nine of ten, but about one magnetic run in fifty ended in another state."}, "notes": ["The hull is built from a list of measured and predicted phases of these elements, in the same method. Most of those were relaxed by a learned potential and then loosely by DFT, which in a few left the potential's cell as it was.", "The formation energy leaves out zero-point energy, which matters with so much hydrogen.", "The cohesive energy is relative to free atoms, and not to free molecules.", "An organic compound can lie far above the hull and still keep, since its bonds change only over high barriers.", "The groups are judged by their atoms' distances, and leave out bonds to metals.", "A label such as C1 counts that element's sites, in the structure's order.", "The formation energy is relative to graphite, H₂ molecules, N₂ molecules and solid Br₂.", "Our list of phases has no other structure of this formula, so none was compared."], "caution": "Some of these results are doubtful; see the notes after them.", "structure": {"cell": {"a": 3.831, "b": 26.486, "c": 14.615, "beta": 96.32}, "sites": [["C", "8f", 0.0607, 0.1852, 0.2058], ["C", "8f", 0.0665, 0.094, 0.2063], ["C", "8f", 0.0683, 0.0079, 0.2062], ["C", "8f", 0.0701, 0.0859, 0.7055], ["C", "8f", 0.1248, 0.1405, 0.1633], ["C", "8f", 0.1356, 0.0397, 0.6622], ["C", "8f", 0.1454, 0.1308, 0.6603], ["C", "8f", 0.1682, 0.416, 0.4675], ["C", "8f", 0.2274, 0.3701, 0.4247], ["C", "8f", 0.2354, 0.4605, 0.4238], ["H", "8f", 0.0674, 0.4172, 0.5339], ["H", "8f", 0.1071, 0.1669, 0.6922], ["H", "8f", 0.1739, 0.3348, 0.4581], ["H", "8f", 0.1934, 0.4967, 0.4549], ["H", "8f", 0.2185, 0.1401, 0.096], ["N", "8f", 0.1346, 0.0506, 0.1642], ["Br", "8f", 0.1418, 0.2458, 0.1438]], "relaxed_in": "r²SCAN+rVV10", "before_relaxation": {"source": "a measured one from the Crystallography Open Database", "space_group": "C2/c", "cell": {"a": 3.864, "b": 26.562, "c": 14.773, "beta": 95.93}, "sites": [["C", "8f", 0.0612, 0.184, 0.2061], ["C", "8f", 0.0664, 0.0935, 0.207], ["C", "8f", 0.0683, 0.0075, 0.2064], ["C", "8f", 0.0704, 0.0861, 0.7055], ["C", "8f", 0.1244, 0.1398, 0.1646], ["C", "8f", 0.1352, 0.0403, 0.663], ["C", "8f", 0.1437, 0.1308, 0.6608], ["C", "8f", 0.1697, 0.4156, 0.4653], ["C", "8f", 0.2295, 0.37, 0.4232], ["C", "8f", 0.2358, 0.4599, 0.4224], ["H", "8f", 0.0857, 0.4161, 0.5221], ["H", "8f", 0.1063, 0.1616, 0.6883], ["H", "8f", 0.1839, 0.3399, 0.4519], ["H", "8f", 0.1945, 0.4904, 0.4502], ["H", "8f", 0.2067, 0.1402, 0.1076], ["N", "8f", 0.1344, 0.05, 0.1646], ["Br", "8f", 0.1423, 0.2447, 0.1453]]}}, "values": {"formation_energy_eV_per_atom": 0.058, "energy_above_hull_meV_per_atom": 288, "cohesive_energy_eV_per_atom": 5.53, "band_gap_eV": 1.75, "gap_is_direct": true, "least_direct_gap_eV": 1.75, "density_g_per_cm3": 1.97, "volume_Å3_per_atom": 10.84, "magnetic_order": "none", "covalent_groups_of_non_metals_per_formula_unit": {"C20H10Br2N2": 1}, "dimensions_of_bonding": 0, "is_polar": false, "nearest_neighbours_Å": {"C–H": 1.08, "C–N": 1.32, "C–C": 1.37, "C–Br": 1.89}, "neighbours": {"C1": "2 C at 1.37 and 1.42 Å (120° apart) and 1 Br at 1.89 Å", "C2 and C3": "1 N at 1.32 to 1.34 Å and 2 C at 1.41 to 1.45 Å", "C4 and C6": "3 C at 1.40 to 1.46 Å", "C5, C7, C8, C9 and C10": "1 H at 1.08 to 1.09 Å and 2 C at 1.37 to 1.41 Å (C–C–C 119 to 121°)", "H1, H2, H3, H4 and H5": "1 C at 1.08 to 1.09 Å", "N": "2 C at 1.32 and 1.34 Å (117° apart)", "Br": "1 C at 1.89 Å"}, "lowest_mixture_of_other_formulas": [{"formula": "C", "share_of_atoms": 0.574}, {"formula": "NH4Br", "space_group": "P-43m", "share_of_atoms": 0.353, "formation_energy_eV_per_atom": -0.6, "structure_is_from": "the Materials Project"}, {"formula": "CH4", "space_group": "I-43m", "share_of_atoms": 0.073, "formation_energy_eV_per_atom": -0.258, "structure_is_from": "the Materials Project"}], "energy_above_that_mixture_meV_per_atom": 288}, "measured": ["Measured at 100 K: a = 3.864 Å, b = 26.562 Å, c = 14.773 Å and β = 95.93° (Putta et al., Crystal Growth & Design, 2014; COD 4509950). The relaxed volume is 2.3% smaller. In the measured cell, the relaxed fractional coordinates put every atom but H within 0.04 Å of its measured place, and every H within 0.20 Å. A measured place of H is often rough, above all where it was found with X-rays, which hardly see H and put it too near the atom that it is bonded to."], "notes_on_the_results": {"notes": ["DFT reaches this structure both by itself and after a learned potential has taken the relaxation's first steps. No distortion of lower symmetry was looked for, except any that an order of spins or orbitals brings, so the crystal may be unstable against one.", "The strongest bonds, judged by their lengths, form separate C₂₀H₁₀N₂Br₂ groups, and the shortest contact between those is H–H at 2.09 Å. Between atoms other than H it is C–N at 3.33 Å.", "No moments survive from a start with parallel spins.", "The band gap is direct, at the zone-boundary point k = (0.5, 0.5, 0). Here k is in the reciprocal axes of the conventional cell.", "In our tests on crystals of molecules, so narrow a gap in r²SCAN+rVV10 was typically 25 to 40% narrower than HSE06's, which may itself be too narrow."]}, "run_times": {"relaxation_and_ground_state": ["The learned potential PET-MAD, first guess at the structure, which DFT may not use (68 atoms): 25 s on 4 vCPUs (Intel Xeon).", "r²SCAN+rVV10 single point, 2 runs (68 atoms, 15 k-points, spin-polarised): 23 to 32 s each on 16 vCPUs (Intel Xeon).", "r²SCAN+rVV10 relaxation, 4 runs (68 atoms): from 11 s (15 k-points, 2 steps) to 48 s (15 k-points, 11 steps) on 16 vCPUs, summing to 92 s.", "r²SCAN+rVV10 single point with band energies, 3 runs (68 atoms, 15 k-points): from 13 s (bands at 34 k-points) to 55 s (bands at 67 k-points) on 16 vCPUs, summing to 93 s.", "Together these used 66 vCPU-minutes."]}}